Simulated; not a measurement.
{"formula": "Li8YO6", "space_group": "R-3", "property": "magnetic ground state among collinear orders", "method": {"name": "r²SCAN", "program": "dft", "known_error": "On oxides and halides that come out as metals without a U in our tests, it told rightly whether a magnet has a net moment or is an antiferromagnet in 25 of 44, and gave moments to 32 of 38 that have no magnetic order. Its competing phases and elements may have used any of our builds. Put on one zero, their energies agreed within 0.13 meV per atom in nine of ten, but about one magnetic run in fifty ended in another state."}, "notes": ["The moments are spins alone, and a site's is that within a sphere whose radius is about 0.4 of its atom's shortest bond."], "caution": "Some of these results are doubtful; see the notes after them.", "structure": {"cell": {"a": 5.554, "c": 15.957}, "sites": [["Li", "6c", 0, 0, 0.3543], ["Li", "18f", 0.0162, 0.3126, 0.2103], ["Y", "3a", 0, 0, 0], ["O", "18f", 0.0041, 0.3536, 0.7526]], "relaxed_in": "r²SCAN", "starting_structure": "a calculated one from the Open Quantum Materials Database"}, "values": {"magnetic_order": "ferromagnetic", "kind_of_order_is_decided_in_this_method": true, "net_moment_μB_per_formula_unit": 1.0, "magnetisation_T": 0.082, "site_moments_μB": {"O": 0.15}, "spin_polarisation_at_fermi_level_percent": -99, "whole_band_gap_of_the_insulating_spin_eV": 6.35, "list_of_orders": [{"order": "parallel spins", "energy_meV_per_magnetic_atom": 0}, {"order": "no moments", "energy_meV_per_magnetic_atom": 7.3}]}, "ground_state": {"method": "r²SCAN", "program": "dft", "energy_above_hull_meV_per_atom": 85}, "notes_on_the_results": {"notes": ["By their coarse meshes of k-points, the list's energies can be several meV off.", "The polarisation is averaged over about 0.1 eV, and is negative since it favours the minority spin.", "DFT often gives a metal weak moments that the real one lacks, so this one's may not be real.", "This is the lowest state found from eight collinear starts. The list's distances and energies, per O, are from rougher runs with fewer k-points, on the structure relaxed from parallel spins. With the full k-points, and relaxed only where that promised a gain, the best other state lies 7.1 meV per O higher.", "The ground state's Fermi level lies about 0.3 eV below a gap of about 6.0 eV, with 1 hole between them for every 15 atoms. It is a half-metal, with its gap in the majority spin. The crystal's carriers and moments are those of holes in its anions' p bands. A functional without exact exchange spreads such holes too far, and so can a hybrid on the same symmetric structure. A real crystal would probably trap them, on single anions or in bonds between two, and not be a magnetic metal."]}}